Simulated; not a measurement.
{"reaction": "Ge(NH2)(NMe2)3 → Ge(NH2)(NMe2)2 + NMe2", "what": "Loss of NMe2 from aminotris(dimethylamino)germane as a radical, in the gas", "ligands": {"NH2": "amido", "NMe2": "dimethylamido"}, "about": "Each species is calculated as one uncharged molecule in vacuum, in its lowest form found, whatever its form in a real solid, liquid or vapour. Molecules are chosen to fill series, and some have never been made.", "series": ["Loss of NMe2 from M(NH2)(NMe2)3 as a radical, in the gas", "Loss of X from Ge(NH2)X3 as a radical, in the gas", "Loss of NMe2 from Ge(NMe2)3Z as a radical, in the gas", "Loss of NMe2 from Ge(NMe2)ₙ(NH2)₄₋ₙ as a radical, in the gas"], "method": {"program": "The DFT code, in Gaussian basis sets, with all electrons and scalar relativity (X2C).", "structures": "Shapes, conformers and spins were searched with the learned potential OrbMol-v2. The lowest few of each spin were then relaxed in PBE0-D3(BJ), which also gave the harmonic vibrations. That used x2c-TZVPPall on C and H, and the energies' basis on other atoms.", "energies": "Single points on those structures, each with a search for lower electronic states, in x2c-TZVPPall (quadruple zeta from K on) with added diffuse functions, and with no counterpoise correction. Open shells are unrestricted, and so is a singlet where that lowers it. Each species has the spin that is lowest in ωB97M-V, which is the main method. ωB97M(2) is a double hybrid.", "CCSD(T)": "On restricted Hartree–Fock orbitals, in x2c-TZVPPall, plus MP2's change on going to x2c-QZVPPall with added diffuse functions. Hf to Hg instead have cc-pwCVTZ-PP and cc-pwCVQZ-PP, with core potentials. The valence is correlated, with any shells just under it, and the rest is frozen. It isn't extrapolated to a complete basis.", "thermal_terms": "An ideal gas at 1 bar, of rigid rotors with PBE0-D3(BJ)'s unscaled harmonic vibrations. The entropy of modes under about 100 cm⁻¹ is damped by Grimme's formula. Only one conformer counts, so entropies and free energies of floppy molecules are rough. All the methods share these terms, and the spin–orbit shift.", "charges_and_bond_orders": "Intrinsic charges and spin populations come from the DFT code's own form of intrinsic atomic orbitals, and bond orders are Wiberg–Mayer indices in similar orbitals.", "spin_orbit_coupling": "Only degenerate radicals' first-order lowering is counted, from their PBE0 orbitals, or for a free atom from the DFT code's built-in PBE atom."}, "check_against_measurements": "This reaction counts as unchecked, as the check had too few cases like it. On 36 measured main-group bond enthalpies (nearly all to H, halogens or alkyls, and none of them to Ga or In), ωB97M-V is off by a mean of 10 kJ/mol (3.1%), and passes the marks that were set beforehand.", "check_of_the_search": "Of 139 random reactions that were searched again, with 2.5 times the effort and other random starts, 0 of 263 species and 2 of 32 saddles came out over 4 kJ/mol lower. The largest fall in a barrier was 41 kJ/mol (13%). The reaction enthalpies moved by a mean of 0.1 kJ/mol (0.04%). That leaves out 1 whose repeat hadn't ended.", "products_less_reactants": {"enthalpy_at_298_K_kJ_per_mol": {"ωB97M-V": 305.8, "PBE0-D3(BJ)": 285.8, "r²SCAN-D4": 262.2, "ωB97M(2)": 316.0, "CCSD(T)": 318.2}, "agreement": "The 5 values agree on its sign. They span 56 kJ/mol, or 18% of ωB97M-V's.", "its_parts_kJ_per_mol": {"ωB97M-V electronic energy": 319.9, "spin–orbit shift": 0.0, "PBE0-D3(BJ) zero-point energy": -16.7, "heating to 298 K": 2.6}, "PBE0-D3(BJ)_entropy_at_298_K_J_per_mol_K": 207, "ωB97M-V_Gibbs_energy_at_1_bar_kJ_per_mol": {"298 K": 244, "500 K": 201, "700 K": 159}, "D3(BJ)_dispersion's_part_of_PBE0's_value_kJ_per_mol": 21.0}, "the_broken_bond_in_PBE0-D3(BJ)": {"ligand": "NMe2", "distances_Å": {"Ge–N": 1.829}, "bond_order": 0.82, "relaxed_force_constant_N_per_m": 316, "ligand's_intrinsic_charge_e": -0.33, "ligand's_Bader_charge_e": -0.55, "electronic_energy_to_part_the_unrelaxed_fragments_kJ_per_mol": 326, "their_relaxation_afterwards_kJ_per_mol": {"the rest": -26, "the ligand": -1}}, "ceilings_on_the_rate": {"method": "A rough ceiling, as no path was searched: the equilibrium constant, times the rate at which the two products would rejoin if every collision of hard spheres 5 Å across did so, and at most kT/h. A barrier to rejoining, a change of spin or the need to line up makes the real rate lower, perhaps by powers of ten. It's the forward rate alone, in the high-pressure limit, so a small molecule at a reactor's pressure can be far slower, and a surface far faster. The rates aren't checked against measurements, and an error of 10 kJ/mol changes one 8-fold at 300 °C. The methods share their entropies, whose error can be tenfold too, and isn't in the spread.", "200 °C": {"log10_of_the_rate_per_s": {"ωB97M-V": -13.1, "PBE0-D3(BJ)": -10.9, "r²SCAN-D4": -8.2, "ωB97M(2)": -14.2, "CCSD(T)": -14.4}, "spread_across_methods_in_powers_of_ten": 6.2, "in_ωB97M-V": {"set_by": "the products' parting", "ΔH_kJ_per_mol": 305, "log10_of_the_prefactor_of_exp(−ΔH/RT)_per_s": 20.6}}, "300 °C": {"log10_of_the_rate_per_s": {"ωB97M-V": -7.2, "PBE0-D3(BJ)": -5.4, "r²SCAN-D4": -3.2, "ωB97M(2)": -8.1, "CCSD(T)": -8.3}, "spread_across_methods_in_powers_of_ten": 5.1, "in_ωB97M-V": {"set_by": "the products' parting", "ΔH_kJ_per_mol": 304, "log10_of_the_prefactor_of_exp(−ΔH/RT)_per_s": 20.5}}, "400 °C": {"log10_of_the_rate_per_s": {"ωB97M-V": -3.1, "PBE0-D3(BJ)": -1.5, "r²SCAN-D4": 0.3, "ωB97M(2)": -3.9, "CCSD(T)": -4.0}, "spread_across_methods_in_powers_of_ten": 4.3, "in_ωB97M-V": {"set_by": "the products' parting", "ΔH_kJ_per_mol": 303, "log10_of_the_prefactor_of_exp(−ΔH/RT)_per_s": 20.4}}}, "species": [{"species": "Ge(NH2)(NMe2)3", "name": "aminotris(dimethylamino)germane", "formula": "C6H20GeN4", "spin": "singlet", "starts_relaxed": {"by the learned potential": 32, "by DFT, until clearly higher": 2}, "in_PBE0-D3(BJ)": {"bonds_to_the_centre": [{"ligand": "NH2", "count": 1, "distances_Å": {"Ge–N": 1.834}, "bond_order": 0.86, "relaxed_force_constant_N_per_m": 312, "ligand's_intrinsic_charge_e": -0.33}, {"ligand": "NMe2", "count": 3, "distances_Å": {"Ge–N": 1.828}, "bond_order": 0.82, "relaxed_force_constant_N_per_m": 317, "ligand's_intrinsic_charge_e": -0.33}], "angles_degrees": {"N–Ge–N": [105, 119]}, "centre's_charge_e": {"intrinsic": 1.32, "Bader": 2.19}, "dipole_moment_D": 0.56, "highest_filled_level_eV": -5.75, "orbital_gap_eV": 5.45, "zero_point_energy_kJ_per_mol": 717.5, "entropy_at_298_K_J_per_mol_K": 534, "strongest_harmonic_infrared_bands_[cm⁻¹,km/mol]": [[593, 221], [997, 311], [2958, 402], [2967, 195], [3022, 346]], "atoms_Å": "Ge 0.000 0.000 0.000; N -1.016 1.519 -0.146; H -1.588 1.693 0.668; H -1.614 1.519 -0.961; C 1.794 -0.861 1.989; N 0.944 0.219 1.550; C 1.493 1.518 1.859; H 1.889 -0.853 3.082; H 2.812 -0.796 1.574; H 1.373 -1.824 1.695; H 2.505 1.659 1.448; H 0.857 2.308 1.460; H 1.562 1.653 2.945; C -1.498 -1.903 1.433; N -0.831 -1.619 0.185; C -1.538 -2.156 -0.952; H -0.967 -1.439 2.265; H -1.529 -2.985 1.610; H -2.538 -1.540 1.450; H -1.037 -1.879 -1.880; H -2.580 -1.801 -1.010; H -1.572 -3.250 -0.897; C 1.431 1.086 -2.181; N 0.895 -0.116 -1.590; C 1.733 -1.268 -1.818; H 2.455 1.306 -1.839; H 1.468 0.989 -3.273; H 0.806 1.945 -1.938; H 2.763 -1.122 -1.456; H 1.323 -2.146 -1.317; H 1.795 -1.490 -2.890"}}, {"species": "Ge(NH2)(NMe2)2", "name": "amidobis(dimethylamido)germanium", "formula": "C4H14GeN3", "spin": "doublet", "⟨S²⟩_in_ωB97M-V": 0.757, "starts_relaxed": {"by the learned potential": 32, "by DFT, until clearly higher": 3}, "in_PBE0-D3(BJ)": {"bonds_to_the_centre": [{"ligand": "NH2", "count": 1, "distances_Å": {"Ge–N": 1.856}, "bond_order": 0.93, "relaxed_force_constant_N_per_m": 265, "ligand's_intrinsic_charge_e": -0.31}, {"ligand": "NMe2", "count": 2, "distances_Å": {"Ge–N": 1.861}, "bond_order": 0.91, "relaxed_force_constant_N_per_m": 254, "ligand's_intrinsic_charge_e": -0.27}], "angles_degrees": {"N–Ge–N": [103, 105, 106]}, "centre's_charge_e": {"intrinsic": 0.83, "Bader": 1.47}, "centre's_intrinsic_spin_population": 0.49, "dipole_moment_D": 0.63, "highest_filled_level_eV": -4.97, "orbital_gap_eV": 2.69, "zero_point_energy_kJ_per_mol": 498.0, "entropy_at_298_K_J_per_mol_K": 461, "strongest_harmonic_infrared_bands_[cm⁻¹,km/mol]": [[569, 117], [985, 151], [2961, 109], [2972, 396], [3025, 160]], "atoms_Å": "Ge 0.000 0.000 0.000; N -0.629 -0.200 1.734; H -0.239 0.497 2.356; H -1.636 -0.185 1.820; C 2.704 0.920 -0.393; N 1.419 1.188 0.197; C 1.099 2.594 0.229; H 2.784 1.259 -1.438; H 3.484 1.445 0.173; H 2.918 -0.147 -0.355; H 0.106 2.753 0.657; H 1.823 3.130 0.855; H 1.115 3.064 -0.766; C 1.170 -1.833 -1.812; N 0.785 -1.620 -0.440; C 0.390 -2.833 0.231; H 1.402 -0.885 -2.301; H 2.067 -2.463 -1.861; H 0.386 -2.330 -2.402; H 1.239 -3.526 0.274; H 0.076 -2.610 1.250; H -0.431 -3.356 -0.283"}}, {"species": "NMe2", "name": "dimethylaminyl radical", "formula": "C2H6N", "smiles": "C[N]C", "spin": "doublet", "⟨S²⟩_in_ωB97M-V": 0.754}], "run_times": ["search over shapes, conformers and spins, with the learned potential OrbMol-v2, 3 runs (9 to 31 atoms): 11 to 269 s each on 4 vCPUs (AMD EPYC).", "PBE0-D3(BJ) relaxations and vibrations, in the DFT code (31 atoms): 204 s on 16 vCPUs (AMD EPYC).", "single points in four functionals, with PBE0's charges and bond orders, in the DFT code (31 atoms): 92 s on 16 vCPUs (AMD EPYC).", "PBE0-D3(BJ) relaxations and vibrations, in the DFT code (22 atoms): 478 s on 8 vCPUs (AMD EPYC).", "single points in four functionals, with PBE0's charges and bond orders, in the DFT code (22 atoms): 129 s on 8 vCPUs (AMD EPYC).", "PBE0-D3(BJ) relaxations and vibrations, in the DFT code (9 atoms): 16 s on 4 vCPUs (AMD EPYC).", "single points in four functionals, with PBE0's charges and bond orders, in the DFT code (9 atoms): 31 s on 4 vCPUs (AMD EPYC).", "CCSD(T) in a triple-zeta basis, and MP2 in a quadruple-zeta one, in the DFT code (31 atoms): 60 s on one H100.", "CCSD(T) in a triple-zeta basis, and MP2 in a quadruple-zeta one, in the DFT code (22 atoms): 52 s on one H200.", "CCSD(T) in a triple-zeta basis, and MP2 in a quadruple-zeta one, in the DFT code (9 atoms): 28 s on 8 vCPUs (AMD EPYC).", "PBE0-D3(BJ) single points of the two unrelaxed fragments, in the DFT code (22 atoms): 10 s on 8 vCPUs (AMD EPYC)."]}